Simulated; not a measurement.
{"formula": "Ti3MnB4", "space_group": "Pmmm", "property": "plasma frequency and Fermi velocity", "method": {"name": "r²SCAN", "program": "The DFT code and BoltzTraP2 26.3.1", "known_error": "In our tests on 28 metals, its plasma frequencies missed the measured ones by 13% in the median and were mostly too high, most of all in the magnets Fe and FeSn, at 1.7 and 2.6 times the measured."}, "notes": ["BoltzTraP2 interpolated the bands from 605 irreducible k-points. The sums over the Fermi surface are at 300 K, without spin–orbit coupling. The plasma frequency is Drude's, unscreened. All electrons are taken to have one mean free path λ, which isn't calculated. Correlations that make electrons heavier are left out.", "These are the figures of the magnetic order that is given, and can change much with that order.", "The remaining notes are on the crystal's structure and ground state.", "r²SCAN can give a metal moments that are too large, or that the real one lacks, and can choose the wrong order."], "caution": "The crystal's structure or ground state is in some doubt; see the notes after the results.", "values": {"plasma_frequency_eV": 3.25, "rms_fermi_velocity_1e5_m_per_s": 3.93, "resistivity_times_mean_free_path_1e-16_ohm_m2": 20.3, "lowest_plasma_frequency_eV": 2.41, "highest_plasma_frequency_eV": 3.98, "resistivity_times_mean_free_path_along_best_axis_1e-16_ohm_m2": 14.2, "resistivity_times_mean_free_path_along_worst_axis_1e-16_ohm_m2": 38.5}, "structure": {"cell": {"a": 3.017, "b": 3.164, "c": 8.154}, "sites": [["Ti", "1a", 0, 0, 0], ["Ti", "2s", 0.5, 0, 0.3203], ["Mn", "1g", 0, 0.5, 0.5], ["B", "2r", 0, 0.5, 0.2193], ["B", "2t", 0.5, 0.5, 0.1076]], "relaxed_in": "r²SCAN", "starting_structure": "a calculated one, made by putting other elements into a structure from the Materials Project or the Crystallography Open Database and relaxing it with the learned potential PET-OMat"}, "ground_state": {"method": "r²SCAN", "program": "dft", "energy_above_hull_meV_per_atom": 17, "magnetic_order": "antiferromagnetic", "kind_of_order_is_decided_in_this_method": false}, "notes_on_the_results": {"notes": ["The plasma frequency is 3.98 eV along a, 3.17 along b and 2.41 along c, with a root mean square of 3.25. On their own k-mesh, these sums have 0.26 states per eV and atom at the Fermi level.", "The resistivity times λ is 14.2 × 10⁻¹⁶ Ω m² along a, 19.3 along b and 38.5 along c, with a harmonic mean of 20.3.", "The remaining notes are on the crystal's structure and ground state.", "The magnetic order is undecided, since the lowest states are too close to rank with confidence."]}, "run_times": {"this_property": ["r²SCAN single point with band energies, 5 runs (16 atoms, 576 k-points, spin-polarised): from 24 s (bands at 102 k-points) to 47 s (bands at 605 k-points) on 16 vCPUs (AMD EPYC), summing to 3.0 min.", "BoltzTraP2, band interpolation and Boltzmann transport, 3 runs (16 atoms, 12 bands): from 5 s (102 irreducible k-points) to 8 s (605 irreducible k-points) on 4 vCPUs (AMD EPYC), summing to 18 s.", "Together these used 48 vCPU-minutes."]}}